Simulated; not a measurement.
{"formula": "Sr2SnAs2", "space_group": "P4/mbm", "property": "orbital make-up of the electronic states", "method": {"name": "r²SCAN+rVV10, with Löwdin's projections of the states", "program": "our DFT code", "known_error": "In our tests on 61 crystals, our DFT code and VASP agreed within 0.05 eV on a centre and 1 point on a share nine times in ten, but another choice of orbitals often changes a share by 10 to 60% of itself, and typically moves a centre by 0.1 eV, or by 0.3 for an early metal's d and 0.7 for a metal's p."}, "notes": ["Our DFT code projects the states on free atoms' orbitals, made orthogonal by Löwdin's method, and our own script averages over energy, so counts and shares are approximate.", "A shell's centre is the mean energy of the middle 80% of its filled states, over all its element's atoms, and its marks are the means around their 10% and 90% points. Its count includes its share of the bonds, so a formally empty shell has one too.", "Energies are from the Fermi level, and states are counted down to −17 eV. A shell may have gaps between its marks, so its centre is a mean and needn't be a level. Weight in a distant band can pull a mark far out, and the centre too.", "Densities of states are of both spins, and are converged to about 5%, except beside narrow peaks and in dips. Those at the Fermi level are averaged over about 0.1 eV, so beside a steep edge they take in its tail.", "The rest of the states lies in shells that aren't named, such as most elements' outer s, or in no orbital, as between the atoms. Most metals' empty p shells aren't projected on, so their neighbours' counts and shares take in part of that weight.", "The empty d shell of Sr is projected on for the shares, and not for the counts.", "The d shell of Sr is wide enough to take in part of the neighbours' states, so its weight at the Fermi level can be too high.", "These states are calculated without spin–orbit coupling, which would split Sn 5p."], "structure": {"cell": {"a": 7.833, "c": 4.471}, "sites": [["Sr", "4g", 0.1778, 0.6778, 0], ["Sn", "2b", 0, 0, 0.5], ["As", "4h", 0.3811, 0.8811, 0.5]], "relaxed_in": "r²SCAN+rVV10", "starting_structure": "a calculated one from the Alexandria database"}, "values": {"filled_shells": {"Sn 5s": {"electrons_per_atom": 1.8, "centre_eV": -7.0, "lower_mark_eV": -9.0, "upper_mark_eV": -2.4}, "Sn 5p": {"electrons_per_atom": 2.9, "centre_eV": -2.53, "lower_mark_eV": -6.3, "upper_mark_eV": -0.5}, "As 4s": {"electrons_per_atom": 1.8, "centre_eV": -11.1, "lower_mark_eV": -12.4, "upper_mark_eV": -6.8}, "As 4p": {"electrons_per_atom": 4.1, "centre_eV": -3.1, "lower_mark_eV": -5.6, "upper_mark_eV": -1.4}}, "states_at_the_fermi_level_per_eV_per_atom": 0.43, "mean_states_per_eV_per_atom_in_ranges_from_the_fermi_level": {"−1.5 to 0 eV": 0.25, "−0.3 to 0 eV": 0.33, "0 to 0.3 eV": 0.58, "0 to 1.5 eV": 0.49}, "shares_at_the_fermi_level_percent": {"As 4p": 33, "Sr 4d": 28, "Sn 5p": 26, "As 4s": 5, "Sn 5s": 2, "the rest": 6}, "states_at_the_fermi_level_per_eV_per_atom_of_its_element": {"Sr 4d": 0.3, "Sn 5s": 0.053, "Sn 5p": 0.55, "As 4s": 0.059, "As 4p": 0.35}}, "ground_state": {"method": "r²SCAN+rVV10", "program": "our DFT code", "energy_above_hull_meV_per_atom": 133, "magnetic_order": "none"}, "notes_on_the_results": {"notes": ["Within 1.5 eV of the Fermi level the density of states, per eV and atom and averaged over about 0.1 eV, is highest (0.63) at +0.20 eV. Within 1.5 eV of the Fermi level it is lowest (0.16) at −0.70 eV."]}, "run_times": {"this_property": ["Our DFT code, r²SCAN+rVV10 single point with density of states, 2 runs (10 atoms, 200 k-points, 1,215-point k-mesh for the density of states): 15 to 21 s each on 16 vCPUs.", "Of these, the runs added for the analysis of the shells (methods run: r²SCAN+rVV10) used 5.6 vCPU-minutes.", "Of these, the runs added for the analysis of the Fermi level (methods run: r²SCAN+rVV10) used 4.0 vCPU-minutes.", "A calculation may also rest on runs that weren't added for it."]}}